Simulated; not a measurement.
{"material": "amorphous SiO₂/largely crystalline HfO₂ with an oxide layer of 50% Na and 50% Zr", "family": "dipole layers between amorphous silica and largely crystalline hafnia", "design": {"dopant": "Zr", "codopant": "Na", "share": 50}, "added_cations_1e14_per_cm2": {"Na": 3.63, "Zr": 3.63}, "method": "Learned potentials made this structure. NEP89 quenched the two films, and PET-MAD relaxed them, and then, with every mass set to 25 u, melted the middle of the stack at 5000 K, held it at 3200 K for 4.5 ps, cooled it to 1400 K in 9 ps and then to 100 K, and relaxed it. r²SCAN at 500 eV (PAW, Γ point, dipole correction) then relaxed it for up to 12 steps, towards 0.12 eV/Å. Atoms tagged 0 stayed where the potentials put them, and those tagged 2 moved as one body. The undoped stacks' and crystalline oxides' values were calculated beforehand in the DFT code, with the same PAW files. A threshold shift is the vacuum step of a blank, which is the same stack with a layer of HfO₂, less this stack's.", "check_against_measurements": "This method missed its check: for six elements, differences between mean shifts were 0.32 V off, where 0.25 was allowed and predicting no change gives 0.44. That supports a large change's direction, and not its size. The other quantities are unchecked. No measured shift was compared for Na. No measured shift was compared for Zr.", "limits": "There is no silicon channel, gate metal or fixed charge, and the layer was put at the interface by hand. The potentials have no explicit long-range electrostatics. PET-MAD's energies favour large dipoles more than r²SCAN's do, so it probably exaggerates differences between layers. The slab's free faces can set its gap. The melt's height is fixed by an assumed volume for each oxide, which the added thickness mostly repeats.", "note": "This is one small glass. Its step scatters from glass to glass by 0.6 to 1.2 V, depending on the layer, so only the mean of many is a prediction. A state's shares are as the DFT code divides it among the atoms, and another division would give other shares.", "zero_of_the_shifts": "The blank only adds HfO₂ to HfO₂, which should shift nothing, yet its vacuum step lies 0.26 ± 0.05 V from that of the stack with no layer, for an unknown cause. So the zero of these shifts is unsure by about that much, and those from the blank were mostly more negative than the measured ones.", "threshold_shift_of_all_cells_V": {"mean": -0.966, "standard_error": 0.083, "cells": 127, "mean_from_the_stack_with_no_layer": -0.701}, "r2SCAN": {"vacuum_step_hafnia_less_silica_eV": -1.369, "slab_gap_eV": 3.854, "highest_filled_state_shares": {"O": 0.94, "Si": 0.04, "Hf": 0.0, "Zr": 0.0, "Na": 0.02}, "lowest_empty_state_shares": {"O": 0.38, "Si": 0.01, "Hf": 0.05, "Zr": 0.49, "Na": 0.06}, "threshold_shift_V": -0.176, "largest_force_left_eV_per_angstrom": 0.164, "dopants": {"Na": {"effective_coordination_number": 4.0, "oxygen_bond_angstrom": 2.363, "share_of_its_oxygens_on_Si": 0.73, "share_of_its_oxygens_on_Hf": 0.27}, "Zr": {"effective_coordination_number": 4.65, "oxygen_bond_angstrom": 2.033, "share_of_its_oxygens_on_Si": 0.44, "share_of_its_oxygens_on_Hf": 0.67}}, "Si_O_Si_bridges": 43, "oxygens_on_one_Si": 11, "O_O_bonds": 0}, "structure_from_the_learned_potentials": {"cell_angstrom": [10.5, 10.5, 29.0], "elements": "O Si Si Si O O O Si O O O O O O O Si O O Si Si O O Si O O Si O O Si O Si O Si O Si O O O Si O O O O O Si Si O O O Si O O O O Si O O Si O O O O O Si O Si O Si Si Si O O O O O Hf O Hf O O Hf Hf Hf Hf Hf O O O Hf O O O O Hf O Hf O O O O O O O O O O O O O Hf O Hf Hf O Hf Hf O O O O Hf Hf O O O Hf O O Hf O Hf Hf Hf O O O Hf O O O O Hf O O O O Zr Zr Na Na O Na O Na O O O Zr O O O Zr", "tags": "111010100110101011000100100011101000011111101111011010101000010100111010111121111111212121222221221212221222122122211111211122211122221122122121111111111111111111", "positions_angstrom": [[1.304, 8.173, 13.709], [6.161, 8.91, 10.616], [1.161, 8.589, 12.158], [6.634, 8.382, 7.672], [2.304, 1.106, 12.913], [3.826, 2.789, 8.987], [5.854, 10.329, 11.259], [9.465, 2.589, 8.44], [0.504, 2.255, 7.976], [8.39, 6.736, 13.348], [0.246, 7.703, 11.161], [0.215, 10.23, 7.934], [3.959, 6.982, 13.061], [9.564, 5.928, 6.253], [4.911, 7.876, 10.635], [0.152, 10.073, 6.298], [8.474, 3.408, 12.778], [6.74, 2.884, 10.877], [8.408, 1.641, 6.003], [4.251, 2.934, 7.448], [5.741, 6.997, 7.674], [0.383, 10.019, 12.15], [5.97, 5.375, 7.595], [7.142, 5.053, 6.531], [6.679, 5.48, 11.718], [5.689, 0.572, 6.265], [8.088, 7.968, 7.129], [10.138, 7.206, 8.563], [8.912, 2.32, 11.605], [2.65, 8.716, 11.537], [6.215, 4.393, 10.584], [8.391, 1.663, 7.638], [3.8, 3.003, 10.565], [6.766, 9.087, 9.115], [2.854, 0.858, 6.311], [1.548, 0.157, 5.639], [4.211, 0.313, 5.595], [1.367, 0.906, 10.186], [10.228, 6.616, 10.071], [4.646, 4.355, 10.934], [2.843, 6.186, 10.827], [7.283, 8.174, 11.568], [2.321, 3.47, 11.014], [4.683, 4.481, 7.148], [7.792, 6.648, 11.826], [5.453, 5.044, 15.839], [10.206, 8.056, 17.959], [9.289, 2.558, 10.037], [3.076, 2.492, 6.386], [7.654, 6.883, 14.823], [0.564, 5.251, 10.265], [6.43, 4.784, 9.031], [8.742, 6.267, 10.598], [9.149, 4.119, 8.044], [3.635, 7.41, 11.52], [2.651, 0.53, 7.921], [8.187, 2.631, 15.708], [9.586, 7.378, 7.03], [9.504, 0.503, 5.605], [8.792, 3.213, 5.605], [6.974, 1.133, 5.415], [4.529, 1.831, 11.369], [6.045, 9.573, 6.76], [1.111, 0.961, 11.816], [5.433, 1.809, 7.302], [8.686, 4.574, 6.55], [7.941, 1.021, 11.707], [6.181, 1.411, 11.678], [1.784, 5.014, 11.332], [1.196, 0.878, 8.555], [6.152, 1.618, 13.345], [10.424, 8.464, 6.132], [8.363, 2.659, 19.977], [1.568, 7.043, 16.086], [1.374, 2.905, 19.797], [6.075, 9.901, 15.622], [10.143, 1.273, 21.77], [3.285, 3.817, 19.483], [5.018, 5.053, 19.74], [8.141, 4.983, 19.033], [4.802, 1.174, 18.087], [9.96, 3.807, 19.414], [10.067, 9.468, 19.377], [6.579, 9.098, 19.388], [6.643, 5.052, 23.159], [0.002, 5.532, 18.513], [4.895, 9.004, 23.523], [6.69, 2.1, 18.007], [4.895, 7.636, 22.053], [4.888, 2.519, 19.871], [3.139, 3.802, 21.573], [6.643, 6.52, 21.764], [10.147, 3.802, 21.576], [10.143, 5.051, 23.162], [3.141, 1.273, 21.767], [8.514, 1.274, 17.317], [4.89, 3.755, 23.523], [1.396, 9.001, 23.525], [2.857, 5.418, 18.404], [10.142, 6.521, 21.768], [4.872, 7.838, 19.939], [1.395, 3.754, 23.535], [1.392, 0.944, 23.585], [8.393, 0.947, 23.584], [7.916, 0.011, 15.846], [8.39, 6.199, 23.582], [6.65, 3.8, 21.575], [4.894, 0.945, 23.577], [3.298, 7.919, 17.982], [4.894, 2.386, 22.052], [6.651, 9.049, 21.57], [1.417, 1.35, 17.974], [1.392, 7.636, 22.05], [1.392, 6.197, 23.582], [8.394, 7.638, 22.051], [1.475, 6.871, 18.052], [5.096, 3.791, 14.896], [1.453, 7.931, 19.882], [5.857, 9.814, 17.526], [1.316, 0.044, 19.632], [10.143, 10.298, 23.156], [3.123, 9.304, 19.471], [8.2, 10.361, 19.015], [8.685, 6.943, 16.052], [3.145, 6.522, 21.768], [6.646, 10.301, 23.155], [10.145, 9.05, 21.569], [4.876, 1.1, 15.862], [6.608, 3.696, 19.344], [8.446, 7.929, 19.883], [1.392, 2.388, 22.059], [8.395, 2.39, 22.057], [3.142, 10.297, 23.154], [8.398, 3.756, 23.534], [3.225, 2.569, 17.92], [5.809, 4.768, 17.396], [3.142, 5.05, 23.159], [6.647, 1.272, 21.765], [1.712, 1.283, 15.877], [4.895, 6.198, 23.585], [8.397, 9.004, 23.526], [4.77, 6.489, 18.329], [3.142, 9.049, 21.568], [6.648, 7.391, 18.102], [1.572, 5.074, 12.899], [10.109, 2.608, 17.828], [2.975, 7.538, 14.781], [7.085, 3.148, 14.265], [8.641, 9.675, 12.633], [0.16, 3.656, 13.878], [6.649, 8.142, 14.785], [10.309, 8.759, 15.808], [3.068, 0.062, 17.863], [3.894, 4.661, 13.166], [10.28, 0.125, 17.576], [4.414, 6.292, 15.949], [10.436, 2.012, 12.207], [3.155, 0.798, 14.763], [6.851, 5.438, 14.978], [3.814, 9.375, 14.931], [4.922, 10.39, 19.709], [8.621, 6.728, 18.135]]}, "structure_after_r2SCAN": {"cell_angstrom": [10.5, 10.5, 29.0], "elements": "O Si Si Si O O O Si O O O O O O O Si O O Si Si O O Si O O Si O O Si O Si O Si O Si O O O Si O O O O O Si Si O O O Si O O O O Si O O Si O O O O O Si O Si O Si Si Si O O O O O Hf O Hf O O Hf Hf Hf Hf Hf O O O Hf O O O O Hf O Hf O O O O O O O O O O O O O Hf O Hf Hf O Hf Hf O O O O Hf Hf O O O Hf O O Hf O Hf Hf Hf O O O Hf O O O O Hf O O O O Zr Zr Na Na O Na O Na O O O Zr O O O Zr", "tags": "111010100110101011000100100011101000011111101111011010101000010100111010111121111111212121222221221212221222122122211111211122211122221122122121111111111111111111", "positions_angstrom": [[1.245, 8.461, 13.514], [5.993, 8.876, 10.52], [0.978, 8.616, 11.942], [6.634, 8.382, 7.672], [2.174, 0.939, 12.827], [3.826, 2.789, 8.987], [5.729, 10.285, 11.21], [9.465, 2.589, 8.44], [0.504, 2.255, 7.976], [8.387, 6.845, 13.117], [0.035, 7.55, 11.194], [0.215, 10.23, 7.934], [3.757, 7.113, 12.824], [9.564, 5.928, 6.253], [4.712, 7.894, 10.398], [0.152, 10.073, 6.298], [8.425, 3.444, 12.591], [6.601, 2.824, 10.825], [8.408, 1.641, 6.003], [4.251, 2.934, 7.448], [5.741, 6.997, 7.674], [0.146, 10.002, 11.823], [5.97, 5.375, 7.595], [7.142, 5.053, 6.531], [6.626, 5.38, 11.724], [5.689, 0.572, 6.265], [8.088, 7.968, 7.129], [10.138, 7.206, 8.563], [8.871, 2.266, 11.553], [2.39, 8.678, 11.156], [6.125, 4.348, 10.552], [8.391, 1.663, 7.638], [3.724, 2.983, 10.565], [6.766, 9.087, 9.115], [2.854, 0.858, 6.311], [1.548, 0.157, 5.639], [4.211, 0.313, 5.595], [1.379, 0.955, 10.154], [10.09, 6.527, 10.018], [4.56, 4.351, 10.915], [2.686, 6.113, 10.657], [7.044, 8.076, 11.46], [2.234, 3.437, 10.974], [4.683, 4.481, 7.148], [7.681, 6.609, 11.672], [5.362, 5.278, 15.487], [10.006, 8.343, 17.525], [9.259, 2.521, 10.012], [3.076, 2.492, 6.386], [7.544, 7.17, 14.494], [0.389, 5.142, 10.188], [6.43, 4.784, 9.031], [8.55, 6.233, 10.388], [9.149, 4.119, 8.044], [3.42, 7.419, 11.262], [2.651, 0.53, 7.921], [7.992, 3.036, 15.449], [9.586, 7.378, 7.03], [9.504, 0.503, 5.605], [8.792, 3.213, 5.605], [6.974, 1.133, 5.415], [4.435, 1.814, 11.394], [6.045, 9.573, 6.76], [0.991, 0.914, 11.739], [5.433, 1.809, 7.302], [8.686, 4.574, 6.55], [7.86, 0.991, 11.608], [6.095, 1.353, 11.613], [1.629, 4.962, 11.234], [1.196, 0.878, 8.555], [6.14, 1.486, 13.308], [10.424, 8.464, 6.132], [8.124, 2.909, 19.461], [1.343, 7.151, 15.67], [1.134, 3.195, 19.315], [5.959, 10.309, 15.012], [9.896, 1.573, 21.264], [3.054, 4.096, 19.006], [4.764, 5.34, 19.303], [7.916, 5.285, 18.681], [4.585, 1.472, 17.567], [9.702, 4.103, 18.952], [9.854, 9.761, 18.909], [6.325, 9.405, 18.834], [6.396, 5.352, 22.653], [-0.249, 5.802, 18.048], [4.648, 9.304, 23.017], [6.427, 2.373, 17.552], [4.648, 7.936, 21.547], [4.653, 2.804, 19.387], [2.892, 4.102, 21.067], [6.396, 6.82, 21.258], [9.9, 4.101, 21.07], [9.896, 5.351, 22.656], [2.894, 1.572, 21.262], [8.296, 1.556, 16.945], [4.643, 4.055, 23.018], [1.149, 9.301, 23.019], [2.635, 5.697, 17.957], [9.895, 6.82, 21.262], [4.61, 8.144, 19.431], [1.148, 4.054, 23.03], [1.145, 1.244, 23.079], [8.146, 1.247, 23.078], [7.797, 0.373, 15.421], [8.142, 6.499, 23.076], [6.403, 4.1, 21.07], [4.647, 1.245, 23.071], [3.06, 8.196, 17.428], [4.647, 2.686, 21.546], [6.404, 9.349, 21.064], [1.146, 1.715, 17.517], [1.146, 7.936, 21.544], [1.145, 6.497, 23.077], [8.147, 7.938, 21.545], [1.231, 7.106, 17.602], [5.036, 4.019, 14.556], [1.246, 8.215, 19.405], [5.721, 10.188, 16.975], [1.154, 0.328, 19.133], [9.896, 10.598, 22.65], [2.861, 9.594, 18.915], [7.97, 10.647, 18.591], [8.559, 7.249, 15.716], [2.898, 6.821, 21.262], [6.398, 10.601, 22.649], [9.898, 9.35, 21.063], [4.598, 1.441, 15.425], [6.367, 3.984, 18.869], [8.202, 8.239, 19.403], [1.145, 2.688, 21.553], [8.148, 2.69, 21.551], [2.895, 10.597, 22.649], [8.151, 4.055, 23.028], [2.998, 2.845, 17.451], [5.682, 5.005, 17.042], [2.895, 5.35, 22.654], [6.4, 1.572, 21.259], [1.274, 1.803, 15.472], [4.648, 6.498, 23.08], [8.15, 9.304, 23.02], [4.542, 6.764, 17.891], [2.895, 9.349, 21.062], [6.409, 7.678, 17.628], [1.401, 5.079, 12.789], [9.878, 2.917, 17.374], [2.884, 7.737, 14.566], [6.934, 3.294, 13.952], [8.451, 9.575, 12.474], [0.125, 3.575, 13.968], [6.654, 8.506, 14.328], [10.134, 8.973, 15.362], [2.773, 0.327, 17.138], [3.641, 4.785, 13.049], [10.05, 0.418, 17.173], [4.26, 6.461, 15.618], [10.357, 1.968, 12.205], [2.819, 0.85, 14.759], [6.698, 5.78, 14.675], [3.793, 9.52, 14.689], [4.62, 10.668, 19.145], [8.409, 7.006, 17.742]]}, "run_times": ["melt and quench of 2 cells with the learned potential PET-MAD, 64 runs (162 atoms): 2,088 to 6,656 s each on 4 vCPUs (AMD EPYC, Intel Xeon).", "r²SCAN relaxation, 127 runs (162 atoms): 109 to 982 s each on 16 vCPUs (AMD EPYC, Intel Xeon).", "HSE06 single point, 4 runs (162 atoms): 477 to 1,001 s each on 16 vCPUs (AMD EPYC, Intel Xeon)."]}